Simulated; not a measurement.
{"formula": "PtSb2", "space_group": "Pa-3", "property": "the elastic constants, and the bulk, shear and Young's moduli", "method": {"name": "small strains, starting from the crystal as relaxed in SCAN", "program": "VASP 6.6.1", "run_in": "SCAN", "as_run": ["VASP strained the relaxed crystal, in SCAN."], "in_general": "The cell is strained slightly along each independent direction, its atoms are relaxed, and the elastic constants are read from the stresses, in the ground state's own method and magnetic order. The moduli are Hill's means for a dense polycrystal at 0 K. They say how a perfect crystal gives at first, and nothing of when it yields or breaks. Our DFT code, VASP or ABINIT gives the forces and stresses, and our own scripts fit the constants to them. Outside our DFT code they also relax the atoms, and they correct VASP's stress for its cutoff."}, "notes": ["VASP strained the relaxed crystal, in SCAN."], "values": {"bulk_modulus_in_GPa": 124, "shear_modulus_in_GPa": 73, "Young's_modulus_in_GPa": 184}, "structure": {"cell": {"a": 6.46}, "sites": [["Pt", "4a", 0, 0, 0], ["Sb", "8c", 0.3747, 0.3747, 0.3747]], "relaxed_in": "SCAN", "starting_structure": "a measured one from the Crystallography Open Database"}, "notes_on_the_results": {"notes": ["Elastic constants in GPa (atoms relaxed under strains of about 2%): C₁₁ = 256, C₁₂ = 58.6, C₄₄ = 60.1.", "A polycrystal, by Hill's mean: bulk modulus 124 GPa, shear modulus 73.5 GPa, Young's modulus 184 GPa, Poisson's ratio 0.25."]}, "run_times": {"this_calculation": ["The learned potential PET-OMat, finite-difference Hessian to precondition DFT's relaxation, 2 runs (12 atoms): 15 s each on 4 vCPUs (AMD EPYC).", "VASP, SCAN relaxation in a fixed cell for the elastic constants, 2 runs (12 atoms, 9×9×9 k-mesh, 4 steps): 33 to 54 min each on 32 vCPUs.", "Together these used 46 vCPU-hours."]}}